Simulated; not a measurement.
{"formula": "C8H10N16O5", "space_group": "C2/c", "property": "electric field gradients and quadrupole couplings", "method": {"name": "r²SCAN+rVV10", "program": "dft", "known_error": "In our tests on 74 crystals, 83 quadrupole couplings of various elements lay typically 10% from the measured ones, and within 25% four times in five, though small ones can be far off."}, "notes": ["The gradients are for atoms at rest. Vzz is the tensor's principal value of largest size. A coupling is the size of eQVzz/h, for the isotope's tabulated quadrupole moment Q (Stone, IAEA, INDC(NDS)-0833, 2021). A site's number counts its element's sites in the structure's order.", "Our tests had no ²H, and no ¹⁴N in a molecule. Where water or a CH₃, NH₃ or NH₄ group turns, a measured coupling is an average, and can be far smaller.", "The remaining notes are on the crystal's structure and ground state.", "In a crystal of molecules, the gap in r²SCAN+rVV10 was typically 35 to 45% narrower than by G₀W₀ in our tests."], "caution": "Some of these results are doubtful; see the notes after them.", "values": {"sites": {"C1": {"Vzz_1e21_V_per_m2": 2.85, "asymmetry": 0.58}, "C2": {"Vzz_1e21_V_per_m2": 2.88, "asymmetry": 0.38}, "C3": {"Vzz_1e21_V_per_m2": 2.33, "asymmetry": 0.18}, "C4": {"Vzz_1e21_V_per_m2": 1.43, "asymmetry": 0.82}, "H1": {"Vzz_1e21_V_per_m2": 3.85, "asymmetry": 0.11, "isotope": "2H", "quadrupole_coupling_size_MHz": 0.266, "highest_NQR_line_MHz": 0.207}, "H2": {"Vzz_1e21_V_per_m2": 3.48, "asymmetry": 0.14, "isotope": "2H", "quadrupole_coupling_size_MHz": 0.24, "highest_NQR_line_MHz": 0.189}, "H3": {"Vzz_1e21_V_per_m2": 3.22, "asymmetry": 0.09, "isotope": "2H", "quadrupole_coupling_size_MHz": 0.223, "highest_NQR_line_MHz": 0.172}, "H4": {"Vzz_1e21_V_per_m2": 3.17, "asymmetry": 0.18, "isotope": "2H", "quadrupole_coupling_size_MHz": 0.219, "highest_NQR_line_MHz": 0.174}, "H5": {"Vzz_1e21_V_per_m2": 3.08, "asymmetry": 0.13, "isotope": "2H", "quadrupole_coupling_size_MHz": 0.213, "highest_NQR_line_MHz": 0.167}, "O1": {"Vzz_1e21_V_per_m2": -14.3, "asymmetry": 0.86, "isotope": "17O", "quadrupole_coupling_size_MHz": 8.82, "highest_NQR_line_MHz": 2.39}, "O2": {"Vzz_1e21_V_per_m2": -21.0, "asymmetry": 0.87, "isotope": "17O", "quadrupole_coupling_size_MHz": 13.0, "highest_NQR_line_MHz": 3.51}, "O3": {"Vzz_1e21_V_per_m2": -21.5, "asymmetry": 0.86, "isotope": "17O", "quadrupole_coupling_size_MHz": 13.3, "highest_NQR_line_MHz": 3.6}, "N1": {"Vzz_1e21_V_per_m2": -1.45, "asymmetry": 0.98, "isotope": "14N", "quadrupole_coupling_size_MHz": 0.719, "highest_NQR_line_MHz": 0.716}, "N2": {"Vzz_1e21_V_per_m2": -6.5, "asymmetry": 0.57, "Vzz_axis": "at 90° to the line to its nearest atom, an H", "isotope": "14N", "quadrupole_coupling_size_MHz": 3.21, "highest_NQR_line_MHz": 2.87}, "N3": {"Vzz_1e21_V_per_m2": -4.5, "asymmetry": 0.91, "Vzz_axis": "at 84° to the line to its nearest atom, an H", "isotope": "14N", "quadrupole_coupling_size_MHz": 2.23, "highest_NQR_line_MHz": 2.18}, "N4": {"Vzz_1e21_V_per_m2": -8.93, "asymmetry": 0.51, "Vzz_axis": "at 56° to its shortest bond (to N)", "isotope": "14N", "quadrupole_coupling_size_MHz": 4.41, "highest_NQR_line_MHz": 3.87}, "N5": {"Vzz_1e21_V_per_m2": 8.37, "asymmetry": 0.94, "Vzz_axis": "at 46° to its shortest bond (to N)", "isotope": "14N", "quadrupole_coupling_size_MHz": 4.14, "highest_NQR_line_MHz": 4.07}, "N6": {"Vzz_1e21_V_per_m2": -8.26, "asymmetry": 0.52, "Vzz_axis": "at 43° to its shortest bond (to C)", "isotope": "14N", "quadrupole_coupling_size_MHz": 4.08, "highest_NQR_line_MHz": 3.6}, "N7": {"Vzz_1e21_V_per_m2": -4.2, "asymmetry": 0.48, "Vzz_axis": "at 90° to its shortest bond (to N)", "isotope": "14N", "quadrupole_coupling_size_MHz": 2.07, "highest_NQR_line_MHz": 1.8}, "N8": {"Vzz_1e21_V_per_m2": 10.1, "asymmetry": 0.16, "Vzz_axis": "at 18° to its shortest bond (to N)", "isotope": "14N", "quadrupole_coupling_size_MHz": 5.0, "highest_NQR_line_MHz": 3.95}}}, "structure": {"cell": {"a": 11.917, "b": 4.668, "c": 25.43, "beta": 94.68}, "sites": [["C", "8f", 0.1244, 0.2395, 0.3971], ["C", "8f", 0.1631, 0.2078, 0.3463], ["C", "8f", 0.1655, 0.0519, 0.4401], ["C", "8f", 0.2435, 0.0173, 0.8426], ["H", "8f", 0.0414, 0.0712, 0.7278], ["H", "8f", 0.0754, 0.2172, 0.4979], ["H", "8f", 0.0784, 0.5192, 0.3024], ["H", "8f", 0.1673, 0.0711, 0.0159], ["H", "8f", 0.1764, 0.3273, 0.27], ["O", "4e", 0, 0.8042, 0.25], ["O", "8f", 0.0066, 0.4829, 0.4486], ["O", "8f", 0.0188, 0.3736, 0.8685], ["N", "8f", 0.0463, 0.4597, 0.4054], ["N", "8f", 0.1316, 0.0678, 0.4885], ["N", "8f", 0.1348, 0.3558, 0.3032], ["N", "8f", 0.1389, 0.1674, 0.1775], ["N", "8f", 0.1506, 0.1273, 0.1272], ["N", "8f", 0.2026, 0.3826, 0.1974], ["N", "8f", 0.2246, 0.3262, 0.1144], ["N", "8f", 0.2419, 0.1547, 0.9341]], "relaxed_in": "r²SCAN+rVV10", "starting_structure": "a measured one from the Crystallography Open Database"}, "ground_state": {"method": "r²SCAN+rVV10", "program": "dft", "energy_above_hull_meV_per_atom": 391, "magnetic_order": "none"}, "notes_on_the_results": {"notes": ["By Löwdin's projections, N4's p orbital along the axis of Vzz holds 1.47 electrons, and the two across it 1.06 each on average; N5's p orbital along the axis of Vzz holds 0.91 electrons, and the two across it 1.34 each on average; N8's p orbital along the axis of Vzz holds 0.96 electrons, and the two across it 1.45 each on average. These counts move charge from anions to cations, so they compare only between sites with like neighbours, and to about 0.03 electron. In our tests such counts followed large changes of a gradient, but not always those of about 10%.", "Where the asymmetry is near 1, Vzz's sign and axis say little."]}, "run_times": {"this_property": ["r²SCAN+rVV10 single point with electric field gradients (78 atoms, 80 k-points): 49 s on 16 vCPUs (Intel Xeon).", "r²SCAN+rVV10 single point (78 atoms, 80 k-points): 86 s on 16 vCPUs (Intel Xeon).", "Together these used 36 vCPU-minutes."]}}